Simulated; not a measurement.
{"subject": "Segregation of W in place of Ir to the coincidence interface of IrAl(110) with O-terminated α-quartz SiO2(0001)", "series": ["Guests in place of Ir at the coincidence interface of IrAl(110) with O-terminated α-quartz SiO2(0001), in which the guest changes", "W in place of Ir at the interfaces of IrAl (CsCl type), in which the other material or the faces that meet changes"], "method": "Plane-wave PAW r²SCAN, at a cutoff of 570 eV, with no spin–orbit coupling, zero-point energy or entropy. The periodic cell has 228 sites and one guest for every 1.27 nm² of the interface, 8.5 Å from its images. Its size is fixed, and its second interface, whose atoms are held, is 12.9 Å away across the IrAl. The learned potential PET-MAD proposed forms at the interface from 61 starts. r²SCAN relaxed 5 of those forms, mostly the likeliest to be lowest. The perfect crystal, in a cell of 128 sites, was searched likewise. Throughout, the perfect crystal included, the guest replaces one Ir atom. It may prefer another sort of site, which isn't compared here. A guest beside a vacancy wasn't tried, and a large one may lie lower there. Nor was it tried on the sites of the SiO2 or inside that, where it may lie lower. Relaxations ran to 0.015 eV/Å, looser than the program's default, on 3 k-points with a Gaussian smearing of 0.25 eV. Each energy is a single point on 19 k-points, at a smearing of 0.15 eV, with a search for lower electronic states, extrapolated to no smearing. In those the program solves a few k-points and interpolates to the rest, which isn't its default, and the search's trials take a coarser mesh. The other cells' meshes are about as dense. The other methods are such single points on r²SCAN's lowest structures, scaled to their own volume of IrAl: PBEsol (510 eV, lengths × 0.9984) and RPBE (510 eV, lengths × 1.0128). Neighbours are an element's atoms up to 1.25 times as far as its nearest. A segregation energy is a form's energy less that of the guest's lowest form in the perfect crystal, so a negative one means that the interface binds it. The perfect crystal's lowest form was also relaxed in r²SCAN in a cell of 432 sites. That changes its lowest energy by -0.12 eV in r²SCAN, and the segregation energies count from there. PBEsol and RPBE take r²SCAN's change. Whether the guest would dissolve or precipitate isn't tested.", "known_errors": "In our tests on 6 cases at interfaces, twice the area moved the lowest segregation energy by 0.04 eV on average (8% of the mean size, and at most 0.11 eV), and the change in the work of separation by 0.07 eV on average (8% of the mean size, and at most 0.18 eV). Harder searches on other potentials found a form over 0.05 eV lower, in the bulk or at the interface, in none of 20 random cases, and on the faces in 4 of 20. None of those tests had a compound wire or SiO2. Perfect IrAl is barely stable against vacancies, and in r²SCAN slightly unstable. ", "lab_check": "Too few measurements could be compared to pass or fail our segregation energies at interfaces. Against the only one, a loosely measured enthalpy at Al's interface with Al₂O₃, r²SCAN bound the guest too weakly, by 57% of the measured size.", "clean_interface": {"method": "r²SCAN", "surface_cells_of_wire_and_partner": [10, 6], "angle_between_their_shortest_lattice_vectors_deg": 0.0, "wire_strain_percent": 0, "partner_principal_strains_percent": [1.4, -0.6], "wire_thickness_A": 12.9, "partner_thickness_A": 11.5, "wire_atoms_in_a_full_layer": 20, "wire_atoms_added_at_the_interface": 6, "wires_outer_layers": [{"atoms": 6, "spacing_from_the_partners_first_layer_A": 0.51}, {"atoms": 20, "spacing_from_the_partners_first_layer_A": 2.4}], "pairs_across_the_interface": {"Al-O": {"shortest_A": 1.7, "within_2.24_A": {"pairs_per_nm2": 14.2, "mean_A": 1.84}}, "Al-Si": {"shortest_A": 3.0}, "Ir-O": {"shortest_A": 3.05}, "Ir-Si": {"shortest_A": 4.02}}, "work_of_separation_J_m2": 6.38, "parted_face": "The faces keep the interface's own arrangement or number of atoms, so they aren't both perfect.", "work_of_adhesion_against_a_perfect_face_J_m2": 5.23, "work_of_parting_one_layer_within_the_wire_J_m2": 3.75, "bonds_that_the_partners_bare_face_formed_A": {"O-O": [1.61, 1.61, 1.61, 1.61, 1.62, 1.62]}, "partner": "Every layer of it has distorted, by 0.19 to 1.0 Å.", "found_by": "learned potentials' searches over translations and the number of the wire's formula units, with the lowest forms relaxed in r²SCAN. The orientation and termination were chosen, and the interface was kept sharp.", "antisites": "The clean interface already has Ir on sites of the crystal's Al (1.3 to 1.4 Å from the plane). Sites here are named by their atoms in the clean cell. So a guest or vacancy in such an atom's place is really on the other sublattice, and its binding includes that antisite's removal, while the other element in its place restores the crystal's order."}, "doubts": ["Some of these results are doubtful; see the notes after them."], "in_the_perfect_crystal": [{"form": "in place of Ir", "r²SCAN": {"site_without_the_guest": {"neighbours": "8 Al at a mean 2.59 Å and 6 Ir at a mean 2.99 Å", "Voronoi_volume_A3": 13.4}, "guest_to_neighbours_A": {"Al": [2.57, 2.57, 2.57, 2.57, 2.57, 2.57, 2.57, 2.57], "Ir": [3.04, 3.04, 3.04, 3.04, 3.05, 3.05]}, "guest_Voronoi_volume_A3": 13.3, "largest_move_of_the_host_A": 0.05, "guest_Bader_charge_e": -2.23}}], "at_the_interface": [{"form": "in place of Ir, 1.3 Å from the plane", "such_places_per_nm2": 0.79, "r²SCAN": {"site_without_the_guest": {"neighbours": "2 Al at a mean 2.51 Å, 7 Ir at a mean 2.73 Å and 2 O at a mean 3.41 Å", "Voronoi_volume_A3": 15.0}, "guest_to_neighbours_A": {"Ir": [2.55, 2.6, 2.64, 2.65, 2.71, 2.72, 2.75], "Al": [3.01, 3.08, 3.09, 3.2], "O": [3.13]}, "guest_Voronoi_volume_A3": 17.1, "largest_move_of_the_host_A": 2.17, "guest_Bader_charge_e": 1.21, "segregation_energy_eV": -3.13}}, {"form": "in place of Ir, 1.3 Å from the plane", "such_places_per_nm2": 0.79, "r²SCAN": {"site_without_the_guest": {"neighbours": "7 Ir at a mean 2.74 Å, 5 Al at a mean 3.06 Å and 3 O at a mean 3.69 Å", "Voronoi_volume_A3": 17.7}, "guest_to_neighbours_A": {"Ir": [2.54, 2.64, 2.65, 2.66, 2.66, 2.73, 2.73], "Al": [3.01, 3.02, 3.04, 3.24, 3.38]}, "guest_Voronoi_volume_A3": 17.4, "largest_move_of_the_host_A": 0.33, "guest_Bader_charge_e": 1.16, "segregation_energy_eV": -3.0}}, {"form": "in place of Ir, 1.4 Å from the plane (the roomiest site)", "such_places_per_nm2": 0.79, "r²SCAN": {"site_without_the_guest": {"neighbours": "6 Ir at a mean 2.70 Å, 5 Al at a mean 2.92 Å and 4 O at a mean 3.81 Å", "Voronoi_volume_A3": 17.8}, "guest_to_neighbours_A": {"Ir": [2.55, 2.55, 2.58, 2.6, 2.61, 2.66], "Al": [2.98, 3.02, 3.03, 3.05, 3.07]}, "guest_Voronoi_volume_A3": 17.7, "largest_move_of_the_host_A": 0.22, "guest_Bader_charge_e": 1.1, "segregation_energy_eV": -2.88}}, {"form": "in place of Ir, 1.8 Å from the plane (the tightest site)", "such_places_per_nm2": 0.79, "r²SCAN": {"site_without_the_guest": {"neighbours": "6 Al at a mean 2.53 Å, 5 Ir at a mean 2.91 Å and 3 O at a mean 3.62 Å", "Voronoi_volume_A3": 14.4}, "guest_to_neighbours_A": {"Ir": [2.5, 2.61, 2.74, 2.99], "Al": [2.56, 2.65, 2.67, 2.67, 2.73, 3.01]}, "guest_Voronoi_volume_A3": 16.0, "largest_move_of_the_host_A": 0.71, "guest_Bader_charge_e": -0.14, "segregation_energy_eV": 0.33}}], "lowest_form": {"segregation_energy_eV": {"r²SCAN": -3.13, "PBEsol": -2.79, "RPBE": -2.88}, "agreement": "The methods agree on the sign. In r²SCAN, PBEsol and RPBE the interface binds the guest. They span 0.34 eV, or 11% of the largest."}, "cohesion": {"method": "The cell is parted between its two materials by 13 Å of vacuum, with a dipole correction, and relaxed. The change in the work of separation is the guest's energy on the faces less that in its lowest form at the interface (Rice and Wang's measure), so a positive one strengthens it and a negative one embrittles it. This is ideal brittle parting, with no plasticity, and it matters only as far as the guest gathers there. r²SCAN relaxed 3 of the potential's forms on the faces. The two materials stay joined at the cell's second interface.", "lab_check": "This sort missed its lab check, of the sign of a guest's effect on adhesion. With the guest in the lowest form that counted on either face, r²SCAN (in some cases r²SCAN+rVV10) had the right sign in 12 of 13 cases where it lowers a measured adhesion, and in 6 of 11 where it raises one (3 of 11 before we found values on oxides' faces unsound, and stopped counting them). With the guest kept on the wire's face those were 9 of 13 and 9 of 11. Most of the measurements are loose, and a bare face can be far more reactive than a real one.", "doubts": ["The bare oxygen-rich face is far more reactive than a real one, and the lowest way of pairing its oxygens wasn't searched for.", "Some of these results are doubtful; see the notes after them."], "with_the_guest_on_the_face_of_the_wire": {"form": "in place of Ir, 2.1 Å beneath the outermost plane of the face of IrAl", "r²SCAN": {"site_without_the_guest": {"neighbours": "2 Al at a mean 2.43 Å and 7 Ir at a mean 2.71 Å", "Voronoi_volume_A3": 15.4}, "guest_to_neighbours_A": {"Ir": [2.54, 2.61, 2.61, 2.65, 2.7, 2.73, 2.77], "Al": [2.62, 2.63, 2.92, 3.11, 3.17]}, "guest_Voronoi_volume_A3": 15.3, "largest_move_of_the_host_A": 0.14, "guest_Bader_charge_e": 0.46, "change_in_work_function_eV": -0.04, "segregation_energy_eV": -1.88}, "change_in_work_of_separation_eV_per_guest": {"r²SCAN": 1.25, "PBEsol": 1.03, "RPBE": 1.15}, "at_this_coverage": {"r²SCAN": {"J_m2": 0.16, "percent_of_the_clean_work": 2.5}}, "agreement": "The methods agree on the sign. In r²SCAN, PBEsol and RPBE it raises the work of this parting, which may not be the easiest. They span 0.22 eV, or 18% of the largest."}, "with_the_guest_on_the_face_of_the_other_material": "No value is given. That parting may be the easier one.", "notes_on_the_results": {"doubts": ["The clean IrAl parts more easily within itself, so this isn't where the joint would break, and its own atoms may also gain by staying on the other face.", "So its faces are metastable, and the value of a guest that disturbs them is unsure by up to about 1.8 eV."]}}, "structure": {"about": "The lowest form at the interface, relaxed in r²SCAN, in Å, from the guest outwards. The interface is normal to z.", "cell": [[0.0, 8.467, 0.0], [-14.968, 0.0, 0.0], [-0.551, -0.964, 24.381]], "atoms": "W 0.00 0.00 0.00; Ir -1.32 0.09 -2.19; Ir 1.69 -1.97 -0.16; Ir -2.63 0.03 0.20; Ir 1.69 2.05 -0.10; Ir -1.36 -2.34 -0.06; Ir 1.64 0.05 -2.17; Ir -1.32 2.41 -0.09; Al 0.16 -2.10 -2.16; Al -1.16 1.81 2.21; Al 0.21 2.22 -2.14; O -0.84 0.32 3.00; Al 3.15 0.01 0.59; Al -2.96 -1.96 1.94; Al -2.79 -2.08 -2.13; Al 2.19 -2.74 2.14; O 3.31 0.58 2.41; Al -2.83 2.20 -2.16; Al 0.44 -4.19 0.62; Al 0.21 0.05 -4.26; O 2.18 -1.57 3.39; Al 3.21 -2.05 -2.16; Al 3.15 2.16 -2.16; Si -1.93 -0.15 4.09; O 0.77 -3.81 2.49; O -0.97 3.01 3.41; O -2.88 -1.28 3.50; Al 3.62 2.37 2.00; Si 2.85 -0.19 3.81; Ir -4.30 -2.10 -0.17; Ir -4.32 2.11 -0.11; Ir -4.27 0.06 -2.22; Ir -1.31 -2.06 -4.29; Ir -1.30 2.15 -4.30; Ir -1.31 4.28 -2.21; O 1.90 0.88 4.55; Ir 1.69 -2.06 -4.29; Ir 4.66 -2.01 -0.05; Ir 1.70 2.16 -4.29; Ir 4.66 2.08 -0.21; Ir 1.72 4.31 -2.17; Al -2.83 0.05 -4.28; Ir 4.67 0.05 -2.22; Al -3.08 4.16 0.66; Ir 3.16 -4.21 0.39; Al 3.19 0.05 -4.28; O -2.86 1.13 4.49; O -1.15 -0.67 5.41; O -3.36 -3.74 2.43; Si 0.10 4.08 3.88; O -0.58 -3.16 4.66; Al -5.75 -0.13 0.52; Al 0.20 4.28 -4.22; O 1.29 3.44 4.80; Al 6.19 0.08 -0.03; Si 1.85 2.13 5.58; Si -0.62 -2.11 5.88; O 4.40 2.92 3.43; O 4.08 -0.55 4.83; Ir -4.30 -2.09 -4.30; Al -5.79 2.15 1.89; Ir -4.31 2.17 -4.30; Ir -4.33 4.27 -2.20; O -6.04 0.41 2.37; Ir -1.30 0.05 -6.37; Al -5.79 -2.05 -2.20; Al -5.80 2.15 -2.13; Ir 1.70 0.04 -6.38; Al -2.79 4.28 -4.25; Ir 4.68 -2.07 -4.31; Ir 4.68 4.29 -2.19; Ir 4.68 2.16 -4.32; Al 0.19 -2.06 -6.42; Si -2.99 2.29 5.60; Al 0.21 2.18 -6.40; O 0.86 -1.92 6.47; Al 6.13 -2.07 -2.13; Al 3.19 4.28 -4.24; Al 6.18 2.18 -2.20; O -5.37 3.14 3.20; O -1.58 2.53 6.35; O 4.58 -3.07 4.35; O -3.44 3.68 4.92; Al 6.45 -2.09 1.92; O 0.87 1.73 6.80; Si -4.34 -4.22 3.70; Al -5.87 -4.14 -0.04; Al -5.79 0.05 -4.26; Al -2.80 -2.07 -6.40; O -5.16 -2.94 4.23; Al 5.99 4.14 0.50; Al -2.80 2.17 -6.41; Si 4.49 -1.95 5.53; O 3.31 2.45 6.19; Al 3.20 -2.06 -6.43; Al 6.17 0.04 -4.26; Al 3.18 2.16 -6.44; O 6.13 -3.81 2.37; Ir -7.31 -2.06 -0.17; Ir -7.29 0.06 -2.22; Ir -7.30 2.20 -0.13; O -4.02 -1.70 6.29; O -5.92 -0.53 4.85; O -1.64 -2.66 7.01; Ir -4.30 0.05 -6.38; Ir -1.29 4.29 -6.35; Si -0.56 2.02 7.48; O 6.96 -1.16 3.27; O 3.41 -2.45 6.64; Si -6.94 -0.05 3.69; Ir 1.69 4.29 -6.37; Si 5.39 -4.34 3.76; Si -5.39 -1.93 5.46; Ir 4.69 0.05 -6.40; O -4.07 1.85 6.72; Si 2.04 -2.28 7.49; O -1.10 0.69 8.22; Al -5.81 4.28 -4.25; Si -3.12 -2.25 7.51; Al 0.19 0.06 -8.45; O 7.28 1.29 4.21; Al 6.16 4.28 -4.27; Si 4.48 1.97 7.20; Ir -7.31 -2.07 -4.31; Ir -7.30 2.16 -4.31; Ir -7.32 4.29 -2.23; O 5.93 -1.77 6.22; Ir -4.30 4.28 -6.37; Ir -1.28 2.19 -8.43; Ir -1.30 -2.07 -8.48; O 5.87 1.74 6.42; Ir 1.69 -2.04 -8.47; O 2.17 -1.08 8.56; Al -5.80 -2.07 -6.42; O 4.08 0.58 7.90; Ir 1.71 2.16 -8.49; Al -2.78 0.03 -8.48; Al -5.81 2.17 -6.42; O 6.54 3.71 4.81; Ir 4.69 4.26 -6.39; Al 6.17 -2.07 -6.43; Al 3.22 0.01 -8.58; O -0.41 3.19 8.59; Si 7.02 2.30 5.44; Al 6.19 2.17 -6.43; O 1.64 -3.63 8.29; O -3.01 -1.10 8.64; Si -5.54 1.99 7.37; O -6.58 2.53 6.27; O -6.50 -2.53 6.47; Si -2.06 0.01 9.31; Al 0.22 4.27 -8.52; O -3.80 -3.55 8.16; Si 3.20 0.02 9.13; Ir -7.29 0.03 -6.39; Ir -4.30 -2.06 -8.46; Ir -4.30 2.16 -8.48; Al -2.79 4.29 -8.45; Ir 4.71 -2.08 -8.49; O -5.98 0.54 7.92; Ir 4.69 2.15 -8.52; Al 3.18 4.29 -8.46; O 4.64 3.10 8.34; O 2.38 1.24 9.79; Si 0.57 -4.25 9.33; Al -5.78 0.05 -8.50; Si 7.06 -2.34 7.23; O -0.39 -3.11 9.97; O -3.03 1.11 9.99; Ir -1.25 0.30 -10.43; O -1.14 -0.67 10.46; Al 6.22 0.04 -8.54; Ir 1.57 0.21 -10.46; Ir -7.30 4.29 -6.39; O -5.51 3.00 8.64; Al 0.12 -2.07 -10.71; O 6.63 -3.77 7.84; O 4.12 -0.66 10.26; Al -5.78 4.26 -8.50; O 7.20 -1.29 8.45; O 1.31 3.46 10.54; Al -2.81 2.20 -10.59; O 4.85 -3.05 9.62; Si -4.68 -4.26 9.30; Ir -4.25 0.16 -10.45; Al 3.22 2.05 -10.64; Si -0.69 -2.04 11.12; Si 1.73 1.99 11.05; Ir -7.29 -2.09 -8.52; Si -6.92 -0.08 9.08; Al 6.19 4.27 -8.60; Ir -1.35 4.40 -10.45; Si 5.65 -4.29 9.01; Ir 1.76 4.48 -10.46; Ir 4.81 0.12 -10.53; O -3.66 3.63 10.43; Ir 7.67 2.17 -8.49; Al -0.05 2.37 -11.41; O 0.50 1.15 11.64; Al -2.84 -1.91 -11.25; Si -3.21 2.24 11.10; Si 4.24 -2.17 10.83; O -6.00 -0.63 10.29; Al 2.83 -1.88 -11.45; O -5.69 -3.23 10.01; O 2.87 -2.80 11.31; O 7.07 1.04 9.67; Ir -4.20 4.52 -10.46; O 1.11 -1.13 -12.16; Ir 4.54 4.49 -10.47; O -1.26 -1.53 -12.13; Al -5.82 -2.02 -10.68; O -1.85 2.40 11.98; O 6.49 3.50 10.21; Si -5.80 -2.02 11.08; Al 6.23 -2.15 -10.83; Ir -7.16 0.29 -10.48; Al 6.14 2.27 -10.91; Al -5.54 2.26 -11.24; O 3.30 3.13 -12.06; O -4.42 -1.93 11.95; Si 6.73 2.06 10.88; O -3.77 2.75 -12.13; O 5.48 1.55 11.74; O 5.20 -2.08 12.16; Ir -7.17 4.34 -10.52; O -6.98 2.23 11.92; O -6.98 -2.27 12.16"}, "notes_on_the_results": {"doubts": ["In r²SCAN, at the interface, the cell without the guest is magnetic, which may be an artefact."]}, "run_times": ["relaxations with the learned potential PET-MAD, which propose the guest's sites, 3 runs (128 to 228 atoms): 45 to 875 s each on 16 vCPUs (AMD EPYC, Intel Xeon).", "r²SCAN relaxation, 3 runs (128 atoms): 139 to 221 s each on 8 vCPUs (AMD EPYC, Intel Xeon).", "r²SCAN single point, with a search for lower electronic states, in the DFT code (128 atoms): 34 s on one H200.", "r²SCAN single point, with a search for lower electronic states, in the DFT code, 2 runs (128 atoms): 253 to 322 s each on 16 vCPUs (AMD EPYC, Intel Xeon).", "PBEsol stresses of the perfect crystal, for its lattice, in the DFT code (2 atoms): 8 s on 16 vCPUs (AMD EPYC).", "PBEsol single point, with a search for lower electronic states, in the DFT code, 2 runs (128 atoms): 105 to 143 s each on 16 vCPUs (AMD EPYC).", "RPBE stresses of the perfect crystal, for its lattice, in the DFT code (2 atoms): 8 s on 16 vCPUs (AMD EPYC).", "RPBE single point, with a search for lower electronic states, in the DFT code (128 atoms): 112 s on 16 vCPUs (Intel Xeon).", "RPBE single point, with a search for lower electronic states, in the DFT code (128 atoms): 27 s on one H200.", "r²SCAN relaxation, 5 runs (228 to 432 atoms): 17 to 30 s each on one H100.", "r²SCAN relaxation, 10 runs (228 atoms): 300 to 879 s each on 16 vCPUs (AMD EPYC, Intel Xeon).", "r²SCAN single point, with a search for lower electronic states, in the DFT code, 11 runs (128 to 432 atoms): 51 to 445 s each on one H100.", "PBEsol single point, with a search for lower electronic states, in the DFT code, 4 runs (228 atoms): 30 to 46 s each on one H100.", "RPBE single point, with a search for lower electronic states, in the DFT code, 4 runs (228 atoms): 33 to 60 s each on one H100."]}